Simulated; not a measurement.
{"material": "amorphous As₂₁Ge₁₅Te₆₄", "nominal_atomic_percent": {"As": 21.0, "Ge": 15.0, "Te": 64.0}, "how_its_cells_were_made": "A learned potential (a NEP) cooled 6 melts of about 100 atoms (starting temperature 1200 K) at 0.7 K/ps, under 0.3 GPa, and another, PET-MAD, annealed them. VASP, in r²SCAN+rVV10 without spin, then relaxed each glass's atoms and volume at 0 K. The melts were cooled under a load, which was chosen to bring six trial glasses near their measured densities. So fast a quench leaves more disorder than a real glass has, and the composition may really crystallise or unmix.", "cell": "Number 1 of 6. One cell's values scatter about the glass's.", "atoms_in_the_cell": {"As": 20, "Ge": 15, "Te": 62}, "structure": {"method": "A learned potential's quench, last relaxed in r²SCAN+rVV10 by our DFT code.", "cubic_cell_side_angstrom": 14.815, "positions_angstrom": {"As": [[0.5, 0.26, 4.36], [10.21, 12.52, 3.0], [9.73, 3.15, 10.7], [12.35, 12.98, 4.28], [4.34, 9.72, 1.52], [1.45, 0.16, 2.06], [10.69, 5.04, 2.78], [9.24, 11.09, 4.78], [5.45, 5.14, 7.52], [5.65, 11.36, 2.95], [12.19, 0.72, 9.15], [9.13, 3.53, 1.54], [3.19, 4.59, 8.49], [13.91, 2.63, 6.62], [5.19, 14.63, 11.15], [1.32, 10.04, 8.05], [12.68, 4.58, 5.67], [0.05, 0.77, 11.49], [10.86, 6.67, 0.94], [2.75, 11.91, 8.81]], "Ge": [[0.27, 9.84, 10.29], [12.35, 8.71, 12.71], [11.67, 8.69, 7.12], [2.62, 2.35, 13.83], [2.4, 7.83, 13.39], [6.62, 11.74, 7.95], [14.52, 6.25, 6.04], [8.92, 3.85, 7.05], [1.44, 10.08, 13.88], [11.07, 5.25, 13.75], [8.38, 9.53, 0.43], [4.49, 10.61, 5.05], [7.22, 1.14, 4.71], [1.25, 2.5, 10.26], [4.16, 8.38, 8.46]], "Te": [[11.56, 12.18, 14.24], [4.93, 7.13, 13.46], [6.67, 2.87, 8.05], [4.9, 6.97, 3.48], [3.48, 12.64, 6.34], [2.23, 14.78, 12.82], [13.66, 7.42, 8.22], [9.63, 8.75, 12.65], [5.16, 2.51, 14.37], [8.75, 4.56, 12.66], [0.9, 11.72, 11.97], [9.42, 8.02, 8.36], [12.29, 2.88, 11.54], [5.95, 6.66, 9.61], [7.23, 3.7, 3.47], [14.55, 14.22, 9.21], [3.22, 5.15, 2.15], [12.02, 11.3, 7.46], [11.33, 13.8, 10.92], [14.63, 11.64, 6.54], [1.82, 4.19, 12.19], [9.22, 0.47, 11.95], [2.3, 5.68, 6.23], [12.83, 0.65, 3.61], [7.18, 0.43, 2.08], [4.52, 10.5, 10.12], [14.22, 11.87, 2.78], [5.82, 2.37, 11.74], [12.49, 10.08, 10.5], [6.12, 9.37, 6.67], [8.64, 11.27, 11.83], [4.5, 1.37, 4.87], [14.42, 3.98, 8.86], [8.26, 5.64, 5.27], [12.16, 2.93, 14.3], [2.84, 8.73, 4.19], [3.95, 14.51, 2.74], [10.37, 2.1, 5.69], [5.77, 9.71, 14.0], [1.19, 2.64, 1.18], [1.29, 6.7, 0.76], [2.53, 11.56, 0.92], [13.16, 4.15, 3.11], [7.5, 14.07, 10.04], [7.57, 9.6, 3.25], [1.38, 7.55, 10.93], [14.31, 8.09, 4.16], [7.61, 12.93, 5.59], [7.72, 12.67, 14.32], [9.86, 1.01, 1.71], [5.17, 13.31, 13.44], [1.13, 2.78, 4.94], [11.14, 10.53, 1.56], [8.26, 6.81, 0.92], [10.45, 14.69, 7.29], [12.67, 6.23, 11.96], [11.57, 8.05, 4.55], [13.99, 9.02, 0.02], [14.03, 13.28, 0.46], [3.1, 1.94, 8.52], [10.46, 5.09, 8.73], [9.03, 10.82, 8.8]]}}, "density": {"method": "The volume that VASP's r²SCAN+rVV10 gave after the learned potential's quench.", "known_error": "It was about 4% under the measured density in 32 chalcogenide glasses and films.", "g_per_cm3": 5.36}, "thermal_conductivity": {"method": "Calculated by the harmonic theory of Allen and Feldman, in r²SCAN+rVV10 without spin, by our plane-wave PAW DFT code. That relaxed the cell's atoms again at its volume, to 0.003 eV/Å, and found its force constants by perturbation theory, at 300 eV and Γ. They were interpolated to 4×4×4 wavevectors, with the long-ranged forces of the Born charges. A mode's diffusivity sums its couplings to the others by the heat flux, and we gave that sum's delta function a Gaussian's standard deviation of 0.29 meV, which is four spacings of the lower half of the modes. The modes have Bose–Einstein statistics, and the structure is frozen at every temperature. Anharmonicity, the long free paths of sound waves, any electrons' heat and a film's interfaces are left out.", "known_error": "It usually reads low, and it failed its check on changes. For about 35 chalcogenide glasses and films at room temperature, it gave a median of about 0.75 of the measured value, and 0.6 to 1.15 for eight in ten. Most bulk selenides read about 0.7, as did Ge₂Sb₂Te₅, the best-measured film, while one laboratory's films and two Te-rich glasses mostly read high. It followed the changes among bulk Ge–Ga–Se glasses, but among like tellurides it did worse than assuming none. Other temperatures are unchecked, and many such glasses soften or crystallise below 600 K.", "at_300_k_w_per_m_k": 0.131, "along_x_y_and_z_at_300_k_w_per_m_k": [0.152, 0.118, 0.124], "by_temperature_w_per_m_k": {"100 K": 0.123, "150 K": 0.128, "200 K": 0.13, "250 K": 0.131, "300 K": 0.131, "400 K": 0.132, "500 K": 0.132, "600 K": 0.132}}, "dielectric_response": {"method": "Perturbation theory in r²SCAN+rVV10 by our DFT code, on one shifted k-point, with the ions' part from the harmonic modes at Γ. One soft mode can dominate that part in a cell.", "known_error": "These weren't checked against measurements, and defect levels in a quenched cell's gap can inflate them. In 99 chalcogenide cells the electronic constant was a median 6% above that of a method in VASP, and the static one 9%. In this cell, the program warned that the k-points may be too few for this response.", "electronic_dielectric_constant": 15.4, "static_dielectric_constant": 23.5, "mean_born_charges_e": {"As": 0.82, "Ge": 2.17, "Te": -0.79}}, "run_times": ["r²SCAN+rVV10 relaxation, perturbation theory with a field and Allen–Feldman sums in our DFT code (97 atoms): 1,152 s on 16 vCPUs (AMD EPYC)."]}